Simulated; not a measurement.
{"formula": "Sc2CO", "space_group": "C2/c", "property": "band gap", "method": {"name": "HSE06, without phonons or spin–orbit coupling, but for the values that name the coupling", "program": "dft", "known_error": "In our tests on 27 semiconductors to which it gave under 1 eV, HSE06 missed the measured gap by 0.2 eV on average."}, "notes": ["The change that spin–orbit coupling makes to the gap is from HSE06 made self-consistent with it.", "Coordinates of k are in the reciprocal axes of the conventional cell."], "caution": "Some of these results are doubtful; see the notes after them.", "values": {"band_gap_eV": 0.23, "gap_type": "direct", "valence_top_at": "Γ", "conduction_bottom_at": "Γ", "least_direct_gap_eV": 0.23, "band_gap_with_spin_orbit_eV": 0.23, "least_direct_gap_with_spin_orbit_eV": 0.23}, "structure": {"cell": {"a": 6.452, "b": 12.893, "c": 5.606, "beta": 125.05}, "sites": [["Sc", "8f", 0.24, 0.0627, 0.2402], ["Sc", "8f", 0.2448, 0.1877, 0.74], ["C", "4e", 0, 0.1889, 0.25], ["C", "4e", 0, 0.9361, 0.25], ["O", "4e", 0, 0.4391, 0.25], ["O", "4e", 0, 0.686, 0.25]], "relaxed_in": "r²SCAN", "starting_structure": "a calculated one from the Alexandria database"}, "ground_state": {"method": "r²SCAN", "program": "dft", "energy_above_hull_meV_per_atom": 11, "band_gap_eV": 0.0, "magnetic_order": "none"}, "notes_on_the_results": {"notes": ["The conduction bands are as low at the zone-boundary point k = (0, 1, 0.5), to within 0.01 eV.", "In so narrow a gap the coupling may have inverted the bands, which this calculation doesn't check.", "The remaining notes are on the crystal's structure and ground state.", "The crystal lies 11 meV per atom above another structure of this formula, one from our own calculations in space group I4_1/amd.", "The ground state's bands, in r²SCAN, touch or overlap only slightly, and that functional can close a real gap."]}, "run_times": {"this_property": ["HSE06 single point with band energies, 9 runs (16 atoms): from 14 s (40 k-points, bands at 5 k-points) to 37 s (90 k-points, bands at 5 k-points) on 16 vCPUs (AMD EPYC), summing to 3.8 min.", "r²SCAN+SOC single point with band energies (16 atoms, 144 k-points, with a search for the band edges over many further k-points): 23 s on 16 vCPUs (AMD EPYC).", "HSE06+SOC single point with band energies, 3 runs (16 atoms, 48 k-points): from 2.7 min (bands at 1 k-point) to 3.3 min (bands at 5 k-points) on 16 vCPUs (AMD EPYC), summing to 8.9 min.", "Together these used 3.5 vCPU-hours."]}}